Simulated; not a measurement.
{"formula": "BaNiPuS3", "space_group": "Cmcm", "property": "plasma frequency and Fermi velocity", "method": {"name": "r²SCAN", "program": "The DFT code and BoltzTraP2 26.3.1", "known_error": "In our tests on 28 metals, its plasma frequencies missed the measured ones by 13% in the median and were mostly too high, most of all in the magnets Fe and FeSn, at 1.7 and 2.6 times the measured."}, "notes": ["BoltzTraP2 interpolated the bands from 918 irreducible k-points. The sums over the Fermi surface are at 300 K, without spin–orbit coupling. The plasma frequency is Drude's, unscreened. All electrons are taken to have one mean free path λ, which isn't calculated. Correlations that make electrons heavier are left out.", "In reality an actinide's 5f bands are much changed by spin–orbit coupling and by correlation, which are left out, so these figures are only a rough guide wherever those bands reach the Fermi level.", "These are the figures of the magnetic order that is given, and can change much with that order.", "The remaining notes are on the crystal's structure and ground state.", "A partly filled 5f shell has several states in r²SCAN, and a calculation can end in one that is up to 0.1 eV per atom above the lowest, with another gap and another ranking of the magnetic orders. In our tests, r²SCAN's volumes for metals with moments on plutonium ran from 6% too small to 10% too large.", "The ground state's moments on plutonium are the spins alone, without the orbital moments that spin–orbit coupling brings. The real moments on plutonium, and their order, may be quite different, and in many such metals they vanish.", "DFT can miss strong correlation in the 5f bands of plutonium, so the real states at the Fermi level may be quite different.", "Without a U, r²SCAN can turn an insulating sulfide or selenide with moments into a metal, as r²SCAN did GaV₄S₈ in our tests, though most such metals had no gap in HSE06 either.", "r²SCAN can give a metal moments that are too large, or that the real one lacks, and can choose the wrong order."], "caution": "The crystal's structure or ground state is in some doubt; see the notes after the results.", "values": {"plasma_frequency_eV": 0.83, "rms_fermi_velocity_1e5_m_per_s": 1.15, "resistivity_times_mean_free_path_1e-16_ohm_m2": 104, "lowest_plasma_frequency_eV": 0.37, "highest_plasma_frequency_eV": 1.21, "resistivity_times_mean_free_path_along_best_axis_1e-16_ohm_m2": 49.9, "resistivity_times_mean_free_path_along_worst_axis_1e-16_ohm_m2": 577, "spin_polarisation_of_current_percent": 100}, "structure": {"cell": {"a": 3.969, "b": 13.57, "c": 10.195}, "sites": [["Ba", "4c", 0, 0.2596, 0.25], ["Ni", "4c", 0, 0.5299, 0.25], ["Pu", "4a", 0, 0, 0], ["S", "4c", 0, 0.9386, 0.25], ["S", "8f", 0, 0.3682, 0.571]], "relaxed_in": "r²SCAN", "starting_structure": "a calculated one from the Open Quantum Materials Database"}, "ground_state": {"method": "r²SCAN", "program": "dft", "energy_above_hull_meV_per_atom": 0, "magnetic_order": "ferrimagnetic", "kind_of_order_is_decided_in_this_method": false}, "notes_on_the_results": {"notes": ["The plasma frequency is 1.21 eV along c, 0.67 along a and 0.37 along b, with a root mean square of 0.83.", "The resistivity times λ is 49.9 × 10⁻¹⁶ Ω m² along c, 142 along a and 577 along b, with a harmonic mean of 104.", "The mean plasma frequency is 0.83 eV for the majority spin and 0.00 eV for the minority spin, which add in squares. In these sums the two spins have 0.45 and 0.00 states per eV and atom. With one relaxation time, the current's spin polarisation is 100%, in favour of the majority spin.", "The remaining notes are on the crystal's structure and ground state.", "The magnetic order is undecided, since the lowest states are too close to rank with confidence."]}, "run_times": {"this_property": ["r²SCAN single point with band energies, 8 runs (12 atoms, 320 k-points, spin-polarised): from 88 s (bands at 66 k-points) to 2.4 min (bands at 320 k-points) on 16 vCPUs (Intel Xeon), summing to 15 min.", "BoltzTraP2, band interpolation and Boltzmann transport, 4 runs (12 atoms, 11 bands): from 2 s (144 irreducible k-points) to 10 s (918 irreducible k-points) on 4 vCPUs (AMD EPYC), summing to 19 s.", "Together these used 4.1 vCPU-hours."]}}